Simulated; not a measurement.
{"formula": "Rb2PtS2", "space_group": "Immm", "property": "spin–orbit splittings at the band edges", "method": {"name": "r²SCAN with spin–orbit coupling", "program": "dft", "known_error": "In our tests on 11 semiconductors with no atom heavier than tellurium, r²SCAN's split-off energies were typically 5% under the measured ones (in Carrier and Wei, arXiv:cond-mat/0403409), while its gaps are usually too narrow, and its spin splittings have had only one test against measurement (Sakano et al., arXiv:1205.3005)."}, "notes": ["The bands, and so the gap, were made self-consistent with spin–orbit coupling, with no atom moved.", "The crystal has an inversion, which with time reversal keeps every level twofold, so no band's spins are split.", "Coordinates of k are in the reciprocal axes of the conventional cell.", "The remaining notes are on the crystal's structure and ground state.", "The gap in r²SCAN+rVV10 is typically 20 to 30% too narrow, by our tests."], "caution": "The crystal's structure or ground state is in some doubt; see the notes after the results.", "structure": {"cell": {"a": 3.636, "b": 7.253, "c": 9.773}, "sites": [["Rb", "4i", 0, 0, 0.3083], ["Pt", "2b", 0, 0.5, 0.5], ["S", "4g", 0, 0.2106, 0]], "relaxed_in": "r²SCAN+rVV10", "starting_structure": "a measured one from the Crystallography Open Database"}, "values": {"r²SCAN_gap_without_the_coupling_eV": 1.52, "r²SCAN_gap_with_the_coupling_eV": 1.52, "valence_top_at": "Γ", "conduction_bottom_at": "near k = (0.26, 0.51, 0)", "valence_spin_splitting_meV": 0, "valence_spin_splitting_coefficient_α_eV_Å": 0, "conduction_spin_splitting_meV": 0, "conduction_spin_splitting_coefficient_α_eV_Å": 0}, "ground_state": {"method": "r²SCAN+rVV10", "program": "dft", "energy_above_hull_meV_per_atom": 0, "magnetic_order": "none"}, "notes_on_the_results": {"notes": ["Without the coupling, neither edge is a threefold level that lies clear of the other bands, so no split-off energy is given.", "The remaining notes are on the crystal's structure and ground state.", "Learned potentials relaxed some other structures of this formula and put them higher, and DFT didn't calculate them, so one may still be lower."]}, "run_times": {"this_property": ["r²SCAN single point, 2 runs (5 atoms): 6 s (80 k-points) and 6 s (288 k-points) on 4 vCPUs (AMD EPYC).", "r²SCAN single point with band energies, 3 runs (5 atoms, 80 k-points): from 6 s (bands at 50 k-points) to 7 s (bands at 102 k-points) on 4 vCPUs (AMD EPYC), summing to 19 s.", "r²SCAN+SOC single point with band energies (5 atoms, 80 k-points, with a search for the band edges over many further k-points): 5 s on 16 vCPUs (AMD EPYC).", "Together these used 3.4 vCPU-minutes."]}}